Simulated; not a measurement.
{"formula": "C13H18N4S", "space_group": "P-1", "property": "band gap", "method": {"name": "HSE06, without phonons or spin–orbit coupling, but for the values that name the coupling", "program": "dft", "known_error": "In our tests on crystals of molecules or rare-gas atoms, HSE06's gap was 2 to 4.6 eV narrower than our G₀W₀'s and 3.8 narrower than one measured band gap, though 0.3 above one edge of absorption."}, "notes": ["HSE06's band edges were sought on its k-mesh, at points where the ground state's bands lie at or near their edges, and where its own levels pointed to a narrower gap. So a place that symmetry doesn't fix is usually taken from those bands, and is only rough.", "Coordinates of k are in the reciprocal axes of the conventional cell."], "values": {"band_gap_eV": 4.71, "gap_type": "direct", "valence_top_at": "near k = (0.39, 0.27, 0.46)", "conduction_bottom_at": "near k = (0.39, 0.27, 0.46)", "least_direct_gap_eV": 4.71, "band_gap_with_spin_orbit_eV": 4.7}, "structure": {"cell": {"a": 7.474, "b": 8.677, "c": 11.246, "alpha": 84.07, "beta": 78.96, "gamma": 65.69}, "sites": [["C", "2i", 0.0381, 0.4925, 0.3114], ["C", "2i", 0.0584, 0.7288, 0.3889], ["C", "2i", 0.1061, 0.159, 0.6613], ["C", "2i", 0.1303, 0.4008, 0.7373], ["C", "2i", 0.1338, 0.5548, 0.3763], ["C", "2i", 0.1636, 0.9729, 0.649], ["C", "2i", 0.2034, 0.2247, 0.7241], ["C", "2i", 0.2315, 0.4786, 0.8007], ["C", "2i", 0.276, 0.7284, 0.0974], ["C", "2i", 0.2941, 0.9704, 0.9598], ["C", "2i", 0.3117, 0.4396, 0.4314], ["C", "2i", 0.3966, 0.1141, 0.7696], ["C", "2i", 0.4256, 0.939, 0.3327], ["H", "2i", 0.0937, 0.357, 0.3001], ["H", "2i", 0.0859, 0.9544, 0.5826], ["H", "2i", 0.1302, 0.7799, 0.4398], ["H", "2i", 0.1568, 0.6161, 0.7969], ["H", "2i", 0.1186, 0.9169, 0.7352], ["H", "2i", 0.1228, 0.744, 0.0999], ["H", "2i", 0.2296, 0.438, 0.8963], ["H", "2i", 0.2945, 0.3245, 0.4694], ["H", "2i", 0.3227, 0.901, 0.6216], ["H", "2i", 0.2814, 0.7937, 0.1733], ["H", "2i", 0.3736, 0.5949, 0.1004], ["H", "2i", 0.3871, 0.4449, 0.7591], ["H", "2i", 0.2874, 1.0118, 0.2974], ["H", "2i", 0.3329, 0.5019, 0.5038], ["H", "2i", 0.4467, 0.4009, 0.3633], ["H", "2i", 0.4203, 0.1872, 0.8339], ["H", "2i", 0.4186, 0.8241, 0.3786], ["H", "2i", 0.4409, 1.0141, 0.399], ["N", "2i", 0.3416, 0.8032, 0.9863], ["N", "2i", 0.3882, 0.9669, 0.8429], ["N", "2i", 0.4596, 0.7081, 0.8914], ["N", "2i", 0.4892, 0.807, 0.8054], ["S", "2i", 0.1639, 0.1359, 0.048]], "relaxed_in": "r²SCAN+rVV10", "starting_structure": "a measured one from the Crystallography Open Database"}, "ground_state": {"method": "r²SCAN+rVV10", "program": "dft", "energy_above_hull_meV_per_atom": 190, "band_gap_eV": 3.76, "magnetic_order": "none"}, "notes_on_the_results": {"notes": ["The valence bands are as high at the zone-boundary point k = (0.5, 0, 0), to within 0.01 eV.", "The gap with spin–orbit coupling is HSE06's, less the 0.01 eV that the coupling takes from the gap in r²SCAN on this structure.", "The remaining notes are on the crystal's structure and ground state.", "Its volume ends 9% smaller than in the measured structure from which it began. The calculation leaves out thermal and zero-point expansion."]}, "run_times": {"this_property": ["HSE06 single point with band energies (72 atoms, 12 k-points, bands at 8 k-points): 41 s on 32 vCPUs (Intel Xeon).", "r²SCAN single point, 2 runs (72 atoms): 11 s (18 k-points) and 15 s (75 k-points) on 16 vCPUs.", "r²SCAN single point with band energies, 3 runs (72 atoms, 18 k-points): from 10 s (bands at 15 k-points) to 22 s (bands at 96 k-points) on 16 vCPUs (AMD EPYC), summing to 49 s.", "r²SCAN+SOC single point with band energies (72 atoms, 18 k-points, with a search for the band edges over many further k-points): 18 s on 16 vCPUs (AMD EPYC).", "Together these used 47 vCPU-minutes.", "Of these, the runs added for a study of the band edges with spin–orbit coupling (methods run: r²SCAN, r²SCAN+SOC) used 25 vCPU-minutes.", "A calculation may also rest on runs that weren't added for it."]}}